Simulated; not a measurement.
{"formula": "ZrCuAgIn", "space_group": "F-43m", "property": "plasma frequency and Fermi velocity", "method": {"name": "r²SCAN", "program": "The DFT code and BoltzTraP2 26.3.1", "known_error": "In our tests on 28 metals, its plasma frequencies missed the measured ones by 13% in the median and were mostly too high, most of all in the magnets Fe and FeSn, at 1.7 and 2.6 times the measured."}, "notes": ["BoltzTraP2 interpolated the bands from 256 irreducible k-points. The sums over the Fermi surface are at 300 K, without spin–orbit coupling. The plasma frequency is Drude's, unscreened. All electrons are taken to have one mean free path λ, which isn't calculated. Correlations that make electrons heavier are left out."], "values": {"plasma_frequency_eV": 5.01, "rms_fermi_velocity_1e5_m_per_s": 7.09, "resistivity_times_mean_free_path_1e-16_ohm_m2": 13.9}, "structure": {"cell": {"a": 6.587}, "sites": [["Zr", "4a", 0, 0, 0], ["Cu", "4c", 0.25, 0.25, 0.25], ["Ag", "4d", 0.75, 0.75, 0.75], ["In", "4b", 0.5, 0.5, 0.5]], "relaxed_in": "r²SCAN", "starting_structure": "a calculated one from the Open Quantum Materials Database"}, "ground_state": {"method": "r²SCAN", "program": "dft", "energy_above_hull_meV_per_atom": 75, "magnetic_order": "none"}, "notes_on_the_results": {"notes": ["On their own k-mesh, these sums have 0.34 states per eV and atom at the Fermi level."]}, "run_times": {"this_property": ["r²SCAN single point with band energies, 5 runs (4 atoms, 9×9×9 k-mesh): from 7 s (bands at 45 k-points) to 19 s (bands at 320 k-points) on 4 vCPUs (Intel Xeon), summing to 62 s.", "BoltzTraP2, band interpolation and Boltzmann transport, 3 runs (4 atoms): from 9 s (2 bands, 104 irreducible k-points) to 14 s (3 bands, 256 irreducible k-points) on 4 vCPUs (AMD EPYC), summing to 34 s.", "Together these used 6.4 vCPU-minutes."]}}